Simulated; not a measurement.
{"what": "The passage of one Zr atom through monolayer 1T-TiS₂ with two S vacancies, one in each face and as close as they can be.", "series": ["Metals through monolayer 1T-TiS₂ with two S vacancies, one in each face and as close as they can be (the metal changes)", "Zr through openings in monolayer 1T-TiS₂ (the opening changes)", "Zr through sheets with two chalcogen vacancies, one in each face and as close as they can be (the sheet changes)"], "method": "Plane-wave PAW DFT in our DFT code, with a smooth cutoff about 360 eV, Gaussian smearing of 0.05 eV, a dipole correction and a search for lower electronic states at each minimum and top. Structures, and every value that names no other method, are from r²SCAN+rVV10 on a shifted 2×2 k-mesh, at its own lattice constant. The values of HSE06+rVV10, rev-vdW-DF2, RPBE are single points at those structures, and not their own minima or saddles. HSE06's rVV10 has our DFT code's own fitted damping. RPBE has no dispersion. Each value under energies includes the change that r²SCAN+rVV10 gave on a shifted 4×4 k-mesh. The periodic cell is neutral, with one guest, and the sheet free-standing, with no substrate, metal film or field. Energies are static, with no zero-point or thermal terms, and with collinear spin and no spin–orbit coupling.", "search": "The learned potential PET-MAD-S 1.6 proposed the structures: it dropped the atom on up to ten spots of each face (or of one, where they're alike) and put it at 16 random places in the sheet, all within 3.2 Å of the defect's middle, and relaxed 13 ways through, of which 3 had their minima relaxed in DFT. The minima and tops given here were then relaxed in r²SCAN+rVV10, with every atom free and the cell fixed, the tops by a climbing elastic band. The atom was also dropped into the widest channel in r²SCAN+rVV10 itself. The path is the lowest over all those hops, which may be joined through copies by symmetry. Hops that looked far lower than the highest weren't climbed. No search was made for a path on which one of the sheet's atoms goes on in the guest's place, so a lower route may exist. Bands were split at their relaxed dips, which then count as stops. The landings and the path were chosen on the coarser k-mesh. In choosing the deepest minimum, one more within 0.15 eV of the lowest was also compared on the finer one.", "lab_check": "The barriers are unchecked, as we found no measured one for a metal's passage through a known opening. Against related measurements, mostly on supported sheets or bulk crystals, r²SCAN+rVV10 missed two of our marks. Taking a top under the free atom's energy plus 0.3 eV as passable, it gave 4 of 5 reported outcomes (3 of them inferred with DFT's help), but not the only one that was blocked, Au at bilayer silica. For K on graphene it gave a binding 46% (0.46 eV) stronger, and a height just over 7% lower, than those on graphite, against marks of 25% and 7%. It met our marks on 6 bond lengths in graphene's holes (1.2% off on average; 4 are EXAFS fits of N-doped carbon powders) and on adatoms' sites and magnetism (5 of 6 right, but not Co's site).", "known_errors": "The search can miss a lower path or minimum. A second one, with other random starts and twice the effort, moved 5 of 58 random cases' barriers by over 0.1 eV: one down by 0.4 eV (53%), and four up by 8 to 14%. Another learned potential led DFT to a barrier over 0.1 eV lower in 2 of 27 (by 4 to 5%), and to such a deeper minimum in 1 of 28 (by 7% of its binding). Cells about twice as large moved 10 barriers by 0.05 eV on average (1.5% of their mean, but 45% of the smallest), and their binding energies by up to 7%, though the cases that depend most on the k-mesh weren't among them. In 4 cases VASP, on the same structures, differed by up to 0.02 eV in the barrier (at most 8%) and up to 0.13 eV in the binding energy (29% of that one).", "definitions": "A minimum counts if the guest has pulled none of the sheet's atoms from its place and lies within 4.0 Å of the defect's axis, or else only where no other was found. A landing is the lowest such one that an atom dropped from that side relaxed into, which can lie within the sheet, or at which the proposed paths stopped at over 1.9 Å from the middle on that side, if the way from there has the same top. A barrier is the path's top over that landing, so it leaves out the energy to get away again afterwards. The binding energy is the free atom's and the empty sheet's, less that of the deepest minimum that counts, which needn't lie on the path. A height is over the sheet's middle plane, as that lies about the atom. The solid metal is hcp Zr. Where the atom slides on from such a landing, over humps of under 0.1 eV, to a minimum that still lies over 0.2 Å on its side, that is the landing instead.", "empty_sheet": {"cell": "Ti16S30", "unstrained_lattice_constant_A": 3.411, "faces_are_alike": true, "widest_straight_channel_radius_to_the_nuclei_A": 2.22, "cell_moment_muB": {"r²SCAN+rVV10": 4.0, "HSE06+rVV10": 4.0, "rev-vdW-DF2": 3.29, "RPBE": 3.78}, "work_function_of_the_upper_face_eV": 5.61, "about": "This is the lowest form that was found from starts near the plain cut. One whose atoms have hopped to other sites could be lower.", "largest_move_as_the_opening_relaxed_A": 0.51}, "free_atom_moment_muB": {"r²SCAN+rVV10": 4.0, "HSE06+rVV10": 4.0, "rev-vdW-DF2": 2.0, "RPBE": 2.0}, "outcome": "From above the atom can stop at a height of 2.1 Å, but a way that never rises more than 0.1 eV above that leads on to a minimum that is 0.33 eV lower, in r²SCAN+rVV10 on the coarser k-mesh. So that minimum is taken as the landing. In its deepest minimum the guest has taken the site of one Ti, which it has pushed 3.0 Å away. That minimum still counts, as that atom keeps at least half of its bonds.", "energies": {"barrier_from_above_eV": {"r²SCAN+rVV10": 1.08, "HSE06+rVV10": 0.92, "rev-vdW-DF2": 1.03, "RPBE": 1.12}, "binding_energy_eV": {"r²SCAN+rVV10": 6.9, "HSE06+rVV10": 7.03, "rev-vdW-DF2": 7.33, "RPBE": 6.58}, "top_over_the_free_atom_eV": {"r²SCAN+rVV10": -5.32, "HSE06+rVV10": -5.79, "rev-vdW-DF2": -5.85, "RPBE": -4.9}, "top_over_the_deepest_minimum_eV": {"r²SCAN+rVV10": 1.58, "HSE06+rVV10": 1.24, "rev-vdW-DF2": 1.48, "RPBE": 1.68}, "deepest_minimum_over_the_solid_metal_eV": {"r²SCAN+rVV10": -0.94}, "top_over_the_solid_metal_eV": {"r²SCAN+rVV10": 0.64}, "deepest_minimum_over_an_adatom_on_the_perfect_sheet_eV": {"r²SCAN+rVV10": -0.52, "HSE06+rVV10": -0.86, "rev-vdW-DF2": -0.43, "RPBE": -0.41}, "top_over_an_adatom_on_the_perfect_sheet_eV": {"r²SCAN+rVV10": 1.06, "HSE06+rVV10": 0.39, "rev-vdW-DF2": 1.05, "RPBE": 1.26}}, "agreement": {"barrier_from_above": "The 4 functionals span 0.20 eV (19% of r²SCAN+rVV10's value), and agree on the sign.", "binding_energy": "The 4 functionals span 0.75 eV (11% of r²SCAN+rVV10's value), and agree on the sign.", "top_over_the_free_atom": "The 4 functionals span 0.95 eV (18% of r²SCAN+rVV10's value), and agree on the sign."}, "rates": {"about": "log₁₀ of the passages a second of an atom at the upper landing, by Arrhenius's law with an assumed, and not calculated, attempt frequency of 10¹³ per second. It leaves out getting away on the far side, and the atom's leaving by easier ways.", "at_100_C": {"r²SCAN+rVV10": -1.6, "HSE06+rVV10": 0.6, "rev-vdW-DF2": -0.9, "RPBE": -2.1, "spread_in_decades": 2.7}, "at_400_C": {"r²SCAN+rVV10": 4.9, "HSE06+rVV10": 6.1, "rev-vdW-DF2": 5.3, "RPBE": 4.6, "spread_in_decades": 1.5}}, "landing_from_above": {"height_A": 1.53, "nearest_neighbours_A": {"S": [2.44, 2.54, 2.58, 2.69], "Ti": [2.77, 2.83, 3.3]}, "guest_hirshfeld_moment_muB": 0.08, "guest_bader_charge_e": 1.62, "sheet_bonds_opened": ["S–Ti from 2.51 to 4.22 Å"], "sheet_bonds_made": ["S–Ti from 4.40 to 2.49 Å"], "largest_move_of_a_sheet_atom_A": 1.76, "cell_moment_muB": {"r²SCAN+rVV10": 3.94, "HSE06+rVV10": 2.0, "rev-vdW-DF2": 1.98, "RPBE": 3.05}, "about_the_moments": "On so coarse a k-mesh a hybrid can give a sheet with little or no gap a false moment.", "work_function_of_the_upper_face_eV": 5.42}, "deepest_minimum": {"height_A": -0.04, "nearest_neighbours_A": {"S": [2.36, 2.49, 2.5, 2.53, 2.62], "Ti": [3.03, 3.29, 3.31, 3.52, 3.54]}, "guest_hirshfeld_moment_muB": 0.03, "guest_bader_charge_e": 1.96, "sheet_bonds_opened": ["S–Ti from 2.23 to 3.86 Å", "S–Ti from 2.30 to 5.18 Å", "S–Ti from 2.51 to 4.03 Å"], "sheet_bonds_made": ["S–Ti from 3.79 to 2.25 Å"], "largest_move_of_a_sheet_atom_A": 2.98, "cell_moment_muB": {"r²SCAN+rVV10": 2.0, "HSE06+rVV10": 2.0, "rev-vdW-DF2": 1.93, "RPBE": 1.98}, "work_function_of_the_upper_face_eV": 4.69}, "top_of_the_path": {"height_A": 0.93, "nearest_neighbours_A": {"S": [2.43, 2.49, 2.51, 2.52, 2.92], "Ti": [2.68, 3.06, 3.13]}, "guest_hirshfeld_moment_muB": 0.01, "guest_bader_charge_e": 1.78, "sheet_bonds_opened": ["S–Ti from 2.30 to 3.75 Å", "S–Ti from 2.51 to 4.25 Å"], "sheet_bonds_made": ["S–Ti from 3.79 to 2.48 Å", "S–Ti from 4.40 to 2.56 Å"], "largest_move_of_a_sheet_atom_A": 1.6, "cell_moment_muB": {"r²SCAN+rVV10": 4.0, "HSE06+rVV10": 2.0, "rev-vdW-DF2": 3.31, "RPBE": 3.8}, "about_the_moments": "On so coarse a k-mesh a hybrid can give a sheet with little or no gap a false moment.", "work_function_of_the_upper_face_eV": 5.5, "energy_of_bending_the_sheet_alone_eV": 3.26}, "lower_minimum_with_an_atom_of_the_sheet_out_of_its_place": {"under_the_deepest_that_counts_eV": 0.17, "height_A": 0.13, "from_the_axis_A": 2.64, "nearest_neighbours_A": {"S": [2.45, 2.47, 2.48, 2.51, 2.71, 2.79], "Ti": [2.9, 3.25, 3.35, 3.51]}, "sheet_bonds_opened": ["S–Ti from 2.35 to 4.77 Å", "S–Ti from 2.42 to 4.21 Å", "S–Ti from 2.48 to 4.01 Å", "S–Ti from 2.51 to 5.05 Å", "S–Ti from 2.43 to 3.83 Å"], "sheet_bonds_made": ["S–Ti from 4.20 to 2.44 Å", "S–Ti from 4.40 to 2.41 Å", "S–Ti from 3.98 to 2.25 Å"]}, "path": {"about": "From above to below, in r²SCAN+rVV10, without the finer mesh. Energies count from the landing from above, and the images' include the smearing's entropy.", "steps": [{"minimum_eV": 0.0, "height_A": 1.53, "nearest_neighbours_A": {"S": [2.44, 2.54, 2.58, 2.69], "Ti": [2.77, 2.83, 3.3]}}, {"hop": "a copy of another by symmetry", "top_eV": 0.7, "images_height_A": [1.53, 1.65, 1.7, 1.45, 1.32, 1.52, 1.49, 1.49], "images_eV": [0.0, 0.17, 0.25, 0.7, 0.6, 0.53, 0.58, 0.31], "images_cell_moment_muB": [3.9, 4.0, 4.0, 4.0, 4.0, 0.1, 0.0, 0.0]}, {"minimum_eV": 0.31, "height_A": 1.49, "nearest_neighbours_A": {"S": [2.4, 2.42, 2.45, 2.61], "Ti": [2.87, 2.9, 3.11]}}, {"hop": "a copy of another by symmetry", "top_eV": 1.08, "images_height_A": [1.49, 1.44, 1.27, 1.06, 0.93, 0.53, 0.07, -0.09, -0.68], "images_eV": [0.31, 0.63, 0.89, 1.06, 1.09, 0.85, 0.42, 0.16, 0.04], "images_cell_moment_muB": [0.0, 0.0, 2.0, 2.0, 2.0, 0.0, 0.0, 0.0, 0.0]}, {"minimum_eV": 0.04, "height_A": -0.68, "nearest_neighbours_A": {"S": [2.42, 2.44, 2.53, 2.55, 2.61], "Ti": [2.85, 3.2, 3.23]}}, {"hop": "a copy of another by symmetry", "top_eV": 0.59, "images_height_A": [-0.68, -1.21, -1.4, -1.39, -1.37], "images_eV": [0.04, 0.59, 0.52, 0.46, 0.41], "images_cell_moment_muB": [0.0, 4.0, 4.0, 4.0, 4.0]}, {"minimum_eV": 0.41, "height_A": -1.37, "nearest_neighbours_A": {"S": [2.46, 2.47, 2.55, 2.64, 2.72], "Ti": [3.07, 3.4, 3.51]}}, {"hop": "a copy of another by symmetry", "top_eV": 0.54, "images_height_A": [-1.37, -1.41, -1.45, -1.46, -1.47], "images_eV": [0.41, 0.46, 0.54, 0.43, 0.43], "images_cell_moment_muB": [4.0, 4.0, 6.0, 6.0, 6.0]}, {"minimum_eV": 0.43, "height_A": -1.47, "nearest_neighbours_A": {"S": [2.5, 2.51, 2.59, 2.62, 2.69], "Ti": [2.79, 3.43, 3.45]}}, {"hop": "a copy of another by symmetry", "top_eV": 0.82, "images_height_A": [-1.47, -1.42, -1.38, -1.39, -1.43, -1.52, -1.51], "images_eV": [0.44, 0.49, 0.6, 0.82, 0.77, 0.62, 0.52], "images_cell_moment_muB": [6.0, 6.0, 4.0, 4.0, 4.0, 4.0, 3.9]}, {"minimum_eV": 0.53, "height_A": -1.51, "nearest_neighbours_A": {"S": [2.43, 2.46, 2.57, 2.64], "Ti": [2.77, 2.81, 3.2]}}, {"hop": "a copy of another by symmetry", "top_eV": 0.67, "images_height_A": [-1.51, -1.51, -1.82, -2.12, -2.14], "images_eV": [0.52, 0.53, 0.67, 0.41, 0.32], "images_cell_moment_muB": [3.9, 3.9, 3.9, 3.5, 3.4]}, {"minimum_eV": 0.33, "height_A": -2.14, "nearest_neighbours_A": {"S": [2.45, 2.46, 2.59], "Ti": [2.84, 2.9]}}, {"hop": "climbed", "top_eV": 0.37, "images_height_A": [-2.14, -1.93, -1.72, -1.64, -1.53], "images_eV": [0.32, 0.37, 0.24, 0.15, 0.0], "images_cell_moment_muB": [4.0, 4.0, 4.0, 4.0, 3.9]}, {"minimum_eV": 0.0, "height_A": -1.53, "nearest_neighbours_A": {"S": [2.44, 2.54, 2.58, 2.69], "Ti": [2.77, 2.83, 3.3]}}], "crosses_this_far_from_the_axis_A": 1.7, "higher_paths_tops_eV": [1.31, 1.32]}, "structures": {"about": "Cartesian positions in Å, from r²SCAN+rVV10, of the guest and of 24 of the sheet's atoms about its way.", "cell": [[13.645, 0.0, 0.0], [-6.822, 11.817, 0.0], [0.0, 0.0, 17.0]], "empty": ["Ti -1.10 1.92 0.00", "Ti -2.64 4.57 0.00", "S -0.89 3.58 1.48", "S -2.65 2.56 -1.48", "Ti 1.10 -1.92 0.00", "S 2.65 -2.56 1.48", "S 0.89 -3.58 -1.48", "Ti 2.85 1.65 -0.14", "S 4.23 0.52 1.38", "S 2.38 -0.47 -1.25", "Ti 0.89 4.48 -0.01", "S 2.57 3.41 1.38", "S 0.79 2.30 -1.25", "S -0.85 5.42 -1.43", "Ti 4.32 -1.47 -0.01", "S 4.38 2.52 -1.50", "S 2.58 5.40 -1.44", "Ti -4.32 1.47 0.01", "S -2.38 0.47 1.25", "S -4.23 -0.52 -1.38", "S -4.27 3.44 1.43", "Ti -2.85 -1.65 0.14", "S -0.79 -2.30 1.25", "S -2.57 -3.41 -1.38"], "landing_from_above": ["Zr 1.84 0.10 1.49", "Ti -0.82 2.01 -0.45", "Ti -2.67 4.61 -0.04", "S -0.86 3.45 1.25", "S -2.68 2.54 -1.55", "Ti 0.60 -1.98 0.15", "S 2.43 -2.37 1.61", "S 0.77 -3.66 -1.33", "Ti 2.73 1.79 -0.60", "S 4.20 0.68 1.26", "S 2.15 -0.47 -1.01", "Ti 0.86 4.62 -0.16", "S 2.39 3.22 1.21", "S 0.88 2.68 -1.82", "S -0.93 5.57 -1.46", "Ti 4.35 -1.48 0.05", "S 4.50 2.61 -1.71", "S 2.60 5.52 -1.46", "Ti -4.54 1.64 -0.15", "S -0.75 0.02 0.76", "S -3.96 -0.49 -1.05", "S -4.23 3.39 1.38", "Ti -2.67 -1.84 0.40", "S -0.93 -2.79 1.76", "S -2.53 -3.44 -1.19"], "deepest_minimum": ["Zr -1.03 1.56 0.08", "Ti -2.60 2.46 2.52", "Ti -2.61 4.45 0.16", "S -0.73 3.50 1.68", "S -2.69 2.46 -1.34", "Ti 1.36 -1.81 -0.72", "S 2.40 -2.41 1.17", "S 0.92 -3.75 -1.74", "Ti 2.88 1.60 -0.31", "S 4.18 0.46 1.30", "S 2.82 -0.44 -1.73", "Ti 0.98 4.46 0.00", "S 2.61 3.30 1.33", "S 0.87 2.36 -1.33", "S -0.85 5.33 -1.31", "Ti 4.43 -1.52 -0.08", "S 4.48 2.48 -1.57", "S 2.57 5.40 -1.42", "Ti -4.33 1.46 0.25", "S -2.63 0.31 1.73", "S -4.33 -0.47 -1.32", "S -4.39 3.50 1.63", "Ti -2.88 -1.45 0.06", "S -0.66 -0.79 -0.68", "S -2.51 -3.38 -1.28"], "top_of_the_path": ["Zr 0.80 1.63 0.78", "Ti -2.24 1.85 0.49", "Ti -2.58 4.66 -0.17", "S -0.80 3.50 1.36", "S -2.61 2.53 -1.56", "Ti 0.80 -1.92 0.46", "S 2.61 -2.52 1.69", "S 0.79 -3.44 -1.16", "Ti 3.05 1.69 -0.66", "S 4.16 0.67 1.21", "S 2.03 -0.41 -0.90", "Ti 0.90 4.60 -0.20", "S 2.61 3.34 1.13", "S 0.88 2.50 -1.49", "S -0.86 5.53 -1.53", "Ti 4.30 -1.45 0.10", "S 4.58 2.76 -1.87", "S 2.62 5.53 -1.53", "Ti -4.74 1.56 -0.34", "S -0.98 -0.10 0.73", "S -3.91 -0.50 -1.03", "S -4.14 3.26 1.25", "Ti -2.63 -1.92 0.43", "S -0.90 -2.81 1.86", "S -2.50 -3.45 -1.20"]}, "run_times": ["relaxation with r²SCAN+rVV10 in our DFT code (3 atoms): 6 s on 8 vCPUs (AMD EPYC).", "starting structures, relaxed by the learned potential PET-MAD-S 1.6 (46 atoms): 52 s on 4 vCPUs (AMD EPYC).", "r²SCAN+rVV10 relaxations in our DFT code, with searches for lower electronic states, 42 runs (46 to 47 atoms): 158 to 1,802 s each on 16 vCPUs (AMD EPYC, AMD EPYC 9755, Intel Xeon).", "a search for resting places and paths, by the learned potential PET-MAD-S 1.6 (47 atoms): 1,239 s on 8 vCPUs (AMD EPYC).", "r²SCAN+rVV10 climbing elastic band in our DFT code, with a search for lower electronic states at its top, 22 runs (47 atoms): 896 to 4,009 s each on 16 vCPUs (AMD EPYC, AMD EPYC 9755, Intel Xeon, Intel Xeon 6975P-C).", "single points in our DFT code, with searches for lower electronic states, by r²SCAN+rVV10, rev-vdW-DF2, RPBE, 6 runs (1 to 47 atoms): 46 to 1,260 s each on 16 vCPUs (AMD EPYC, AMD EPYC 9755, Intel Xeon, Intel Xeon 6975P-C).", "HSE06+rVV10 single point in our DFT code, started from r²SCAN+rVV10's, with searches for lower electronic states, 4 runs (1 to 47 atoms): 24 to 134 s each on one H100.", "single points in our DFT code, with searches for lower electronic states, by r²SCAN+rVV10 (46 atoms): 180 s on 16 vCPUs (AMD EPYC).", "r²SCAN+rVV10 single points of the free atom in our DFT code, from 2 starts of its spin, with searches for lower electronic states (1 atoms): 91 s on 8 vCPUs (AMD EPYC).", "rev-vdW-DF2 single points of the free atom in our DFT code, from 2 starts of its spin, with searches for lower electronic states (1 atoms): 201 s on 8 vCPUs (Intel Xeon).", "RPBE single points of the free atom in our DFT code, from 2 starts of its spin, with searches for lower electronic states (1 atoms): 61 s on 8 vCPUs (AMD EPYC).", "HSE06+rVV10 single points of the free atom in our DFT code, from 2 starts of its spin, with searches for lower electronic states (1 atoms): 559 s on 8 vCPUs (Intel Xeon).", "HSE06+rVV10 single point in our DFT code, started from r²SCAN+rVV10's, with searches for lower electronic states (46 atoms): 56 s on one H200.", "r²SCAN+rVV10 relaxation of the solid metal in our DFT code (2 atoms): 34 s on 8 vCPUs (Intel Xeon)."]}